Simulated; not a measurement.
{"formula": "TlPaTeO6", "space_group": "P-31c", "property": "electric field gradients and quadrupole couplings", "method": {"name": "r²SCAN", "program": "dft", "known_error": "In our tests on 74 crystals, 83 quadrupole couplings of various elements lay typically 10% from the measured ones, and within 25% four times in five, though small ones can be far off."}, "notes": ["The gradients are for atoms at rest. Vzz is the tensor's principal value of largest size. A coupling is the size of eQVzz/h, for the isotope's tabulated quadrupole moment Q (Stone, IAEA, INDC(NDS)-0833, 2021). The gradients are calculated with harder PAW data than usual, which can change the gradients at elements other than Pa by about a tenth.", "Spin–orbit coupling is left out, which can move the gradients at and beside Tl, Pa and Te. In our tests it moved some heavy elements' by next to nothing, and Bi's in Bi₂Se₃ by over half.", "The remaining notes are on the crystal's structure and ground state.", "Few compounds of Pa have been made, so a missing competing phase is likelier than usual.", "Where empty 5f levels set the gap, that in r²SCAN can be far narrower than a hybrid functional's, and we haven't tested it against measurement."], "values": {"sites": {"Tl": {"Vzz_1e21_V_per_m2": -4.91, "asymmetry": 0.0}, "Pa": {"Vzz_1e21_V_per_m2": 58.7, "asymmetry": 0.0, "Vzz_axis": "along c"}, "Te": {"Vzz_1e21_V_per_m2": -1.13, "asymmetry": 0.0}, "O": {"Vzz_1e21_V_per_m2": 9.52, "asymmetry": 0.04, "isotope": "17O", "quadrupole_coupling_size_MHz": 5.89, "highest_NQR_line_MHz": 1.77}}}, "structure": {"cell": {"a": 5.657, "c": 11.879}, "sites": [["Tl", "2b", 0, 0, 0], ["Pa", "2c", "1/3", "2/3", 0.25], ["Te", "2d", "2/3", "1/3", 0.25], ["O", "12i", 0.0345, 0.4009, 0.6588]], "relaxed_in": "r²SCAN", "starting_structure": "a calculated one from the Alexandria database"}, "ground_state": {"method": "r²SCAN", "program": "dft", "energy_above_hull_meV_per_atom": 110, "magnetic_order": "none"}, "run_times": {"this_property": ["r²SCAN single point with electric field gradients (18 atoms, 150 k-points, 800 eV cutoff): 2.2 min on 4 vCPUs (Intel Xeon)."]}}